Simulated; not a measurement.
{"formula": "MgCd3Te4", "space_group": "P-43m", "property": "doping limits", "method": {"name": "r²SCAN+rVV10 supercells of the charged native defects, at one k-point, corrected for their size, and set against HSE06's band edges", "program": "VASP 6.6.1, with our DFT code for the band edges and the permittivity, and pydefect 0.10.1 for the correction", "known_error": "Where two crystals' limits differed by 0.75 eV or more, the one with the lower value had reached the higher measured carrier density in 26 of 26 p-type pairs, mostly against three oxides, and 36 of 47 n-type ones, and in wide gaps the limits can be too hopeful by 0.7 eV or more."}, "notes": ["The limits are from vacancies of Mg, Cd and Te; interstitial Mg, Cd and Te; the antisites Te on Mg, Te on Cd, Mg on Te and Cd on Te. Net charges are in brackets, with any spin. With its electrons paired, each is taken at its usual charges, or, if it has none, at growing charges of both signs, up to one that is too great for it, and beyond 4 only as far as its ions' full charges lead. Unpaired electrons are tried where one of those states has a level for them. A listed state needn't be the defect's stable one anywhere in the gap, and at a high charge may include carriers that the host traps beside it. The supercell has 48 atoms, and its images lie 11.3 Å apart. There, at one mean-value k-point, away from Γ, VASP relaxed 53 defect structures with PBEsol, and then, with r²SCAN+rVV10, each defect's best at each charge that it held. A relaxation stops, often at its first step in the second functional, once it is predicted to gain under 4 meV more in the first or 8 meV in the second, and that gain is counted. One that runs out of steps may have up to 50 meV left. The size correction (after Kumagai and Oba) uses a static permittivity of 9.5.", "A limit is the Fermi level at which the first of these native defects costs nothing, and says nothing of whether a dopant dissolves or is shallow.", "The remaining notes are on the crystal's structure and ground state.", "The gap in r²SCAN+rVV10 is typically 20 to 30% too narrow, by our tests.", "With spin–orbit coupling a gap in r²SCAN+rVV10 is usually too narrow, so it needn't be nearer the real one than the gap without."], "caution": "Some of these results are doubtful; see the notes after them.", "values": {"host_band_gap_eV": 2.0, "p_type_limit_above_valence_band_eV": 0.01, "n_type_limit_below_conduction_band_eV": -0.1, "growth_for_these_limits": "the best for each doping"}, "structure": {"cell": {"a": 6.496}, "sites": [["Mg", "1a", 0, 0, 0], ["Cd", "3c", 0, 0.5, 0.5], ["Te", "4e", 0.2472, 0.2472, 0.2472]], "relaxed_in": "r²SCAN+rVV10", "starting_structure": "an ordered model of a disordered alloy, made by putting other elements into a structure from the Materials Project or the Crystallography Open Database and relaxing it with the learned potential PET-OMat"}, "ground_state": {"method": "r²SCAN+rVV10", "program": "our DFT code", "energy_above_hull_meV_per_atom": 2, "magnetic_order": "none"}, "repeats": [{"of": "the study of doping limits", "report": ["With r²SCAN+rVV10, our DFT code recomputed the defects that set a limit in VASP, or come within 0.15 eV of that, on VASP's structures, with its own PAW files and elemental energies. The conditions of growth, the permittivity and HSE06's shift of the band edges weren't recomputed. Our DFT code's orbitals weren't examined, so VASP's runs decide which states count, and which of them move with a band edge. VASP's values are in brackets. Counted from its band edge into the gap, the p-type limit is 0.03 eV (0.01) and the n-type limit is −0.12 eV (−0.10)."], "run_times": {"this_calculation": ["Our DFT code, r²SCAN+rVV10 single point, 5 runs (1 k-point): from 15 s (48 atoms) to 39 s (49 atoms, charged cell) on 4 vCPUs (AMD EPYC), summing to 2.6 min.", "pydefect, finite-size charge corrections, 4 runs: 2 to 3 s each on 4 vCPUs (AMD EPYC), summing to 10 s.", "Our DFT code, r²SCAN+rVV10 single point with band energies (8 atoms, 5×5×5 k-mesh, bands at 4 k-points): 7 s on 4 vCPUs (AMD EPYC).", "Together these used 12 vCPU-minutes."]}}], "notes_on_the_results": {"notes": ["Aligned by the mean electrostatic potential, HSE06's valence-band top lies 0.23 eV below r²SCAN+rVV10's, and its conduction-band bottom 0.15 eV above r²SCAN+rVV10's, whose gap is 1.61 eV with the supercell's settings. These values leave out spin–orbit coupling, which narrows the ground state's gap by 0.26 eV. The chemical potentials are bounded by the crystal's competing phases, calculated in our DFT code with r²SCAN+rVV10 at 0 K. Any lower form of its own formula is ignored. These energies put the crystal 2 meV per atom above its competing phases of other formulas, which is within the functional's error, so it is taken as level with them, which narrows the chemical potentials' range or fixes them.", "p-type limit: 0.01 eV, counted from the valence-band top into the gap. With the Fermi level there, interstitial Mg (2+) costs nothing. By HSE06's edges that is too near the edge to tell whether p-type doping is hindered. This is with chemical potentials, counted from the elements at 0 K, of −1.97 eV for Mg, −0.95 eV for Cd and −0.09 eV for Te, in equilibrium with solid CdTe from the Materials Project, solid MgTe from the Materials Project and solid MgTe₂ from the Materials Project.", "In that growth, with the Fermi level at the valence-band top, the formation energies, in the order in which the donors would pin it, are −0.01 eV for interstitial Mg (2+), 0.17 eV for interstitial Cd (2+), 0.78 eV for Te on Mg (2+), 0.86 eV for Te on Cd (2+), 1.43 eV for Te on Mg (3+, spin 1/2), 1.08 eV for the Te vacancy (2+), 2.71 eV for Mg on Te (4+), 2.91 eV for Cd on Te (4+), 2.69 eV for Cd on Te (3+, spin 1/2), 3.01 eV for Mg on Te (3+, spin 1/2), 1.06 eV for Te on Mg (+, spin 1/2), 1.13 eV for Te on Cd (+, spin 1/2), 2.27 eV for Cd on Te (2+), 2.84 eV for Mg on Te (2+), 1.64 eV for interstitial Cd (+, spin 1/2), 2.09 eV for interstitial Mg (+, spin 1/2), 3.00 eV for the Te vacancy (+, spin 1/2), 3.28 eV for Cd on Te (+, spin 1/2) and 4.10 eV for Mg on Te (+, spin 1/2). Where a defect costs more at a greater charge, by these energies it never takes that charge with the Fermi level in the gap. Interstitial Mg (2+) has 4 Te at 2.81 Å, 4 Cd at 3.37 Å and 2 Mg at 3.41 Å.", "n-type limit: −0.10 eV, counted from the conduction-band bottom into the gap, and so inside the band. Only with the Fermi level there would the Mg vacancy (2−) cost nothing. By HSE06's edges that is too near the edge to tell whether n-type doping is hindered. This is with chemical potentials, counted from the elements at 0 K, of −1.03 eV for Mg, 0.00 eV for Cd and −1.03 eV for Te, in equilibrium with elemental Cd, solid CdTe from the Materials Project and solid MgTe from the Materials Project.", "In that growth, with the Fermi level at the conduction-band bottom, the formation energies, in the order in which the acceptors would pin it, are 0.20 eV for the Mg vacancy (2−), 0.30 eV for the Cd vacancy (2−), 1.62 eV for the Te vacancy (2−), 2.55 eV for the Te vacancy (3−, spin 1/2), 3.40 eV for Cd on Te (3−, spin 1/2), 4.75 eV for Cd on Te (4−), 2.42 eV for Cd on Te (2−), 5.08 eV for Mg on Te (4−), 4.10 eV for Mg on Te (3−, spin 1/2), 1.51 eV for the Mg vacancy (−, spin 1/2), 1.61 eV for the Cd vacancy (−, spin 1/2), 3.31 eV for Mg on Te (2−), 1.85 eV for the Te vacancy (−, spin 1/2), 3.74 eV for interstitial Te (2−), 2.26 eV for Cd on Te (−, spin 1/2), 3.38 eV for Mg on Te (−, spin 1/2) and 3.82 eV for interstitial Te (−, spin 1/2). Where a defect costs more at a greater charge, by these energies it never takes that charge with the Fermi level in the gap. Around the Mg vacancy (2−), its 4 nearest Te (at first 2.78 Å away) move about 0.3 Å inwards.", "Te on Mg (4+), Te on Cd (4+) and Te on Cd (3+) are left out, since each doesn't hold that charge here, and takes electrons from the valence band or from distant atoms. Whether a defect holds a charge was tested only in PBEsol or r²SCAN, so a state that is left out might be held with the Fermi level between r²SCAN's band edge and HSE06's. The p-type limit lies beyond r²SCAN's own band edge, so such a state could pin the Fermi level sooner."]}, "run_times": {"this_property": ["Our DFT code, r²SCAN single point, 2 runs (8 atoms): 6 s (32 k-points) and 10 s (128 k-points) on 4 vCPUs (AMD EPYC).", "Our DFT code, r²SCAN single point with band energies, 3 runs (8 atoms): from 8 s (32 k-points, bands at 8 k-points) to 9 s (32 k-points, bands at 19 k-points) on 4 vCPUs (AMD EPYC), summing to 25 s.", "Our DFT code, HSE06 single point with band energies (8 atoms, 32 k-points, bands at 1 k-point): 18 s on 16 vCPUs (AMD EPYC).", "Our DFT code, r²SCAN DFPT Γ-point phonons, permittivity and Born charges with their ground state (8 atoms, 54 k-points, 54-point k-mesh for the density and further k-points of its own for the field's response): 40 s on 16 vCPUs (AMD EPYC).", "pydefect, finite-size charge corrections, 89 runs: 1 to 3 s each on 4 vCPUs, summing to 3.0 min.", "Its runs, timed or not, include those on the perfect crystal, and any on an element, but not those behind its hull of competing phases."]}}